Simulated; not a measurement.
{"material": "Ti₃SiC₂ on diamond(110)", "family": "contacts to diamond", "design": {"semiconductor": "diamond", "face": "(110)", "contact": "Ti3SiC2", "termination": null}, "name": "Ti₃SiC₂ on diamond(110)", "semiconductor": "diamond", "semiconductor_face": "(110)", "contact": "Ti3SiC2", "contact_structure": "MAX phase", "contact_space_group": "P6_3/mmc", "spin": "none, so any magnetic order is left out", "terminating_element": null, "segregated_element": null, "method": "Periodic cells of alternating semiconductor and contact, each with two interfaces and its own orientation of the contact, which takes the strain. The learned potential PET-MAD chose each cell's endings and arrangement. Our DFT code then relaxed all but the semiconductor's middle in r²SCAN (PAW, 480 eV). A barrier joins r²SCAN's Fermi level to the bulk's HSE06 band edges through the electrostatic potential in that middle, with spin–orbit coupling in the valence edge. It and the interface energy are means of the cell's two interfaces. The interface energy is against the bulk semiconductor and the strained contact, whose strain energy is the learned potential's, at the chemical potentials given, and against the pure element for any added atoms. A relaxation has settled once its forces are under 0.12 eV/Å and the next step promises under 0.03 eV, or once they are under 0.35 eV/Å and two steps have gained under 0.03 eV.", "check_against_measurements": {"summary": "This method failed its comparison with measurements on such contacts. Against published hole barriers of 38 contacts on bare or terminated diamond, it was 0.62 eV off (root mean square), and 0.31 eV too high on average. The difference between two contacts or terminations was 0.66 eV off, which ties with the 0.67 eV of predicting none. Compounds and interface energies are unchecked. That comparison came before terminated faces were made to keep their order, and a rerun of most of those cases was no better. The calculated gap is 5.30 eV, against a measured 5.47 (as quoted by Baumann and Nemanich, Journal of Applied Physics 83, 2072, 1998). So these values are this method's, and aren't known to be a real contact's.", "properties": {}}, "notes": ["with one cell, the barrier is that of the arrangement found, and another search could give a different one", "every interface is clean and at 0 K; the search lets the outer 3 to 4 Å of each crystal mix, which for a reactive metal can take up most or all of the contact, as that may be only 11 Å thick", "the search is short and can miss the lowest arrangement, and the barriers have no image lowering or band bending", "the k-mesh is shifted to leave out the zone's centre, so states at a band's very edge aren't sampled; a negative barrier means that the Fermi level lies in the band, and its size is rough", "VASP supplied the band edges' small steps from the k-mesh to the true extrema, and the spin–orbit shift"], "electron_barrier_eV": 4.53, "hole_barrier_eV": 0.77, "hse06_band_gap_eV": 5.3, "interface_energy_J_per_m2": 0.43, "values_are": "means over the cells", "cells_without_a_result": 0, "barrier_standard_error_eV": 0.14, "barrier_standard_error_is": "from the 0.14 eV by which such a contact's cells usually scatter", "chemical_potentials_against_the_elements_eV": {"C": 0.0, "Ti": -0.97, "Si": -2.92}, "cells": [{"contact_face": "(0001)", "contact_strains_percent": [-0.5, -5.2], "area_angstrom2": 53.8, "formula": "C210Si14Ti63", "electron_barrier_eV": 4.53, "hole_barrier_eV": 0.77, "interface_energy_J_per_m2": 0.43, "rough_electron_barriers_at_the_semiconductors_upper_and_lower_faces_from_the_field_in_its_middle_eV": [4.6, 4.46], "k_mesh": [6, 4, 1], "largest_force_eV_per_angstrom": 0.299, "relaxation_settled": true, "thickest_mixed_layer_angstrom": 0.0, "contact_atoms": 119, "contact_atoms_over_3.6_angstrom_from_the_semiconductors": 91, "structure_from_the_learned_potential": {"lattice_angstrom": [[-5.035, 0.0, 0.0], [-2.518, -10.682, 0.0], [1.664, 3.783, 42.972]], "species": ["Ti", "Ti", "Ti", "Ti", "Ti", "Ti", "Ti", "C", "C", "C", "C", "C", "C", "C", "Ti", "Ti", "Ti", "Ti", "Ti", "Ti", "Ti", "C", "C", "C", "C", "C", "C", "C", "C", "C", "C", "C", "C", "C", "C", "C", "C", "C", "C", "C", "C", "C", "C", "C", "C", "C", "C", "C", "C", "C", "C", "C", "C", "C", "C", "C", "C", "C", "C", "C", "C", "C", "C", "C", "C", "C", "C", "C", "C", "C", "C", "C", "C", "C", "C", "C", "C", "C", "C", "C", "C", "C", "C", "C", "C", "C", "C", "C", "C", "C", "C", "C", "C", "C", "C", "C", "C", "C", "C", "C", "C", "C", "C", "C", "C", "C", "C", "C", "C", "C", "C", "C", "C", "C", "C", "C", "C", "C", "C", "C", "C", "C", "C", "C", "C", "C", "C", "C", "C", "C", "C", "C", "C", "C", "C", "C", "C", "C", "C", "C", "C", "C", "C", "C", "C", "C", "C", "C", "C", "C", "C", "C", "C", "C", "C", "C", "C", "C", "C", "C", "C", "C", "C", "C", "C", "C", "C", "C", "C", "C", "C", "C", "C", "C", "C", "C", "C", "C", "C", "C", "C", "C", "C", "C", "C", "C", "C", "C", "C", "Ti", "Ti", "Ti", "Ti", "Ti", "Ti", "Ti", "C", "C", "C", "C", "C", "C", "C", "Ti", "Ti", "Ti", "Ti", "Ti", "Ti", "Ti", "C", "C", "C", "C", "C", "C", "C", "Ti", "Ti", "Ti", "Ti", "Ti", "Ti", "Ti", "Si", "Si", "Si", "Si", "Si", "Si", "Si", "Ti", "Ti", "Ti", "Ti", "Ti", "Ti", "Ti", "C", "C", "C", "C", "C", "C", "C", "Ti", "Ti", "Ti", "Ti", "Ti", "Ti", "Ti", "C", "C", "C", "C", "C", "C", "C", "Ti", "Ti", "Ti", "Ti", "Ti", "Ti", "Ti", "Si", "Si", "Si", "Si", "Si", "Si", "Si", "Ti", "Ti", "Ti", "Ti", "Ti", "Ti", "Ti", "C", "C", "C", "C", "C", "C", "C"], "cartesian_positions_angstrom": [[-4.622, -4.122, -13.761], [-2.088, -2.594, -13.74], [-4.615, -1.069, -13.726], [-2.079, -5.656, -13.734], [-4.619, -7.171, -13.71], [-2.085, -8.702, -13.697], [-4.619, -10.22, -13.693], [-2.908, -4.121, -12.519], [-2.9, -7.126, -12.439], [-2.954, -1.122, -12.409], [-5.44, -2.598, -12.414], [-5.441, -5.66, -12.408], [-2.913, -10.195, -12.392], [-5.465, -8.729, -12.37], [-3.723, -5.568, -11.318], [-3.74, -8.594, -11.299], [-1.242, -1.029, -11.296], [-3.754, -2.698, -11.291], [-1.237, -4.142, -11.275], [-6.283, -10.335, -11.158], [-6.274, -7.224, -11.144], [-5.016, -4.498, -9.466], [-1.266, -5.358, -9.451], [-2.533, -4.498, -9.454], [-5.031, -0.891, -9.435], [-6.295, -8.883, -9.432], [-2.516, -0.882, -9.428], [-5.021, -8.043, -9.421], [-2.523, -8.039, -9.413], [-3.773, -1.723, -9.418], [-1.263, -1.737, -9.379], [-3.773, -8.882, -9.326], [-3.776, -5.334, -9.331], [-5.035, -3.541, -8.212], [-2.523, -3.546, -8.211], [-1.262, -2.68, -8.204], [-3.777, -2.667, -8.194], [-6.295, -6.246, -8.194], [-6.295, -9.801, -8.18], [-2.524, -10.664, -8.18], [-5.03, -10.663, -8.174], [-5.035, -7.116, -8.181], [-2.522, -7.112, -8.176], [-3.778, -9.802, -8.159], [-3.781, -6.248, -8.157], [-2.519, -4.453, -6.937], [-5.037, -4.456, -6.945], [-1.262, -5.342, -6.926], [-2.521, -0.89, -6.918], [-5.032, -0.892, -6.925], [-1.259, -1.777, -6.925], [-6.296, -8.896, -6.921], [-3.777, -1.784, -6.919], [-5.036, -8.012, -6.918], [-2.517, -8.007, -6.912], [-3.778, -5.348, -6.908], [-3.775, -8.901, -6.906], [-2.518, -3.564, -5.674], [-6.295, -9.793, -5.669], [-5.04, -3.563, -5.683], [-1.261, -2.669, -5.671], [-3.778, -2.676, -5.665], [-6.292, -6.227, -5.656], [-5.038, -0.001, -5.663], [-2.516, -7.118, -5.657], [-5.035, -7.123, -5.658], [-5.037, -10.682, -5.658], [-3.779, -9.787, -5.657], [-3.777, -6.228, -5.652], [-2.524, -4.448, -4.41], [-5.035, -4.442, -4.414], [-1.259, -5.33, -4.403], [-3.777, -8.902, -4.401], [-5.035, -0.895, -4.406], [-6.295, -8.907, -4.409], [-2.517, -0.895, -4.407], [-1.259, -1.784, -4.408], [-3.775, -1.783, -4.407], [-5.038, -8.015, -4.402], [-3.782, -5.339, -4.401], [-2.516, -8.014, -4.404], [0.0, 0.0, -3.147], [-1.259, -2.67, -3.147], [-2.518, -7.121, -3.147], [-3.777, -9.792, -3.147], [-2.518, 0.0, -3.147], [-3.777, -2.67, -3.147], [-5.036, -7.121, -3.147], [-6.294, -9.792, -3.147], [-5.036, -3.561, -3.147], [-6.294, -6.231, -3.147], [-2.518, -3.561, -3.147], [-3.777, -6.231, -3.147], [-6.294, -8.902, -1.888], [-5.036, -0.89, -1.888], [-1.259, -5.341, -1.888], [-2.518, -8.011, -1.888], [-3.777, -8.902, -1.888], [-2.518, -0.89, -1.888], [-3.777, -5.341, -1.888], [-5.036, -8.011, -1.888], [-3.777, -1.78, -1.888], [-5.036, -4.451, -1.888], [-1.259, -1.78, -1.888], [-2.518, -4.451, -1.888], [-5.036, -7.121, -0.629], [-6.294, -9.792, -0.629], [-5.036, -3.561, -0.629], [-6.294, -6.231, -0.629], [-2.518, -7.121, -0.629], [-3.777, -9.792, -0.629], [-2.518, -3.561, -0.629], [-3.777, -6.231, -0.629], [-2.518, 0.0, -0.629], [-3.777, -2.67, -0.629], [0.0, 0.0, -0.629], [-1.259, -2.67, -0.629], [-3.777, -5.341, 0.629], [-5.036, -8.011, 0.629], [-3.777, -1.78, 0.629], [-5.036, -4.451, 0.629], [-6.294, -5.341, 0.629], [-2.518, -8.011, 0.629], [-1.259, -1.78, 0.629], [-2.518, -4.451, 0.629], [-3.777, -8.902, 0.629], [-2.518, -0.89, 0.629], [-6.294, -8.902, 0.629], [-5.036, -0.89, 0.629], [-2.518, -3.561, 1.888], [-3.777, -6.231, 1.888], [-2.518, 0.0, 1.888], [-3.777, -2.67, 1.888], [-5.036, -3.561, 1.888], [-6.294, -6.231, 1.888], [0.0, 0.0, 1.888], [-1.259, -2.67, 1.888], [-2.518, -7.121, 1.888], [-3.777, -9.792, 1.888], [-5.036, -7.121, 1.888], [-6.294, -9.792, 1.888], [-1.259, -1.78, 3.147], [-2.518, -4.451, 3.147], [-3.777, -8.902, 3.147], [-2.518, -0.89, 3.147], [-3.777, -1.78, 3.147], [-5.036, -4.451, 3.147], [-6.294, -8.902, 3.147], [-5.036, -0.89, 3.147], [-1.259, -5.341, 3.147], [-2.518, -8.011, 3.147], [-3.777, -5.341, 3.147], [-5.036, -8.011, 3.147], [-6.296, -6.235, 4.401], [-6.291, -9.788, 4.397], [-2.52, -3.557, 4.414], [-2.522, -7.13, 4.41], [-5.04, -3.565, 4.414], [-3.782, -2.672, 4.407], [-5.032, -7.128, 4.408], [-3.776, -6.236, 4.407], [-1.259, -2.668, 4.406], [-3.777, -9.794, 4.417], [-2.517, -10.684, 4.422], [-5.034, -10.688, 4.428], [-1.262, -5.338, 5.657], [-6.29, -8.886, 5.643], [-5.044, -4.473, 5.671], [-5.034, -8.023, 5.672], [-2.512, -8.024, 5.671], [-2.514, -4.466, 5.672], [-3.776, -5.337, 5.672], [-3.773, -8.891, 5.687], [-3.776, -1.786, 5.68], [-1.257, -1.775, 5.69], [-5.028, -0.905, 5.698], [-2.52, -0.91, 5.705], [-6.297, -6.263, 6.816], [-6.291, -9.8, 6.819], [-1.253, -2.708, 6.874], [-3.778, -2.728, 6.904], [-2.518, -7.097, 6.904], [-5.045, -7.096, 6.911], [-5.037, -3.568, 6.918], [-3.777, -6.25, 6.927], [-2.519, -3.558, 6.929], [-7.534, -10.639, 6.944], [-3.768, -9.781, 6.94], [-5.053, -10.64, 6.958], [-3.796, -7.912, 8.635], [-3.789, -4.806, 8.651], [-1.282, -0.316, 8.763], [-3.801, -1.761, 8.778], [-1.278, -3.428, 8.788], [-6.333, -6.544, 8.791], [-6.349, -9.568, 8.81], [-4.607, -6.416, 9.863], [-2.124, -4.947, 9.884], [-4.631, -9.485, 9.897], [-2.115, -1.864, 9.903], [-4.601, -3.341, 9.902], [-2.136, -8.016, 9.93], [-4.647, -0.34, 10.007], [-5.454, -4.922, 11.184], [-2.951, -6.44, 11.187], [-5.454, -7.971, 11.199], [-2.939, -3.39, 11.215], [-2.958, -9.487, 11.223], [-5.467, -1.865, 11.228], [-2.933, -0.339, 11.248], [-6.291, -6.443, 12.509], [-3.776, -4.919, 12.513], [-1.256, -3.398, 12.529], [-6.291, -9.492, 12.534], [-3.78, -7.965, 12.528], [-3.774, -1.869, 12.54], [-1.259, -0.341, 12.555], [-4.601, -6.439, 13.651], [-2.082, -4.923, 13.651], [-4.599, -3.399, 13.662], [-4.601, -9.487, 13.674], [-2.082, -7.962, 13.656], [-2.082, -1.872, 13.678], [-4.598, -0.338, 13.678], [-5.416, -7.951, 15.724], [-2.894, -6.438, 15.722], [-5.415, -4.927, 15.722], [-2.889, -0.337, 15.73], [-2.883, -9.478, 15.727], [-2.892, -3.412, 15.725], [-5.401, -1.878, 15.728], [-4.603, -6.439, 17.786], [-2.085, -4.915, 17.786], [-4.603, -3.39, 17.784], [-4.603, -9.489, 17.781], [-2.085, -7.963, 17.786], [-2.086, -1.863, 17.78], [-4.604, -0.335, 17.781], [-6.293, -6.441, 18.922], [-3.776, -4.916, 18.921], [-1.259, -3.389, 18.919], [-6.294, -9.493, 18.919], [-3.776, -7.967, 18.92], [-3.777, -1.863, 18.918], [-1.26, -0.337, 18.917], [-5.462, -7.967, 20.23], [-2.945, -6.44, 20.229], [-5.462, -4.913, 20.229], [-2.945, -0.336, 20.229], [-2.945, -9.493, 20.23], [-2.945, -3.386, 20.228], [-5.462, -1.86, 20.229], [-4.631, -6.44, 21.538], [-2.113, -4.914, 21.538], [-4.63, -3.388, 21.539], [-4.63, -9.492, 21.543], [-2.113, -7.966, 21.541], [-2.113, -1.862, 21.541], [-4.629, -0.336, 21.543], [-6.322, -6.436, 22.672], [-3.805, -4.913, 22.673], [-1.287, -3.389, 22.673], [-6.322, -9.488, 22.679], [-3.805, -7.961, 22.675], [-3.804, -1.863, 22.678], [-1.286, -0.335, 22.678], [-5.512, -7.945, 24.738], [-2.988, -6.431, 24.741], [-5.51, -4.92, 24.742], [-2.997, -0.341, 24.734], [-3.003, -9.48, 24.736], [-2.987, -3.409, 24.739], [-0.486, -1.882, 24.737], [-6.324, -6.436, 26.81], [-3.805, -4.921, 26.81], [-1.288, -3.398, 26.805], [-6.323, -9.487, 26.782], [-3.807, -7.96, 26.799], [-3.805, -1.872, 26.786], [-1.29, -0.339, 26.782], [-4.632, -6.443, 27.948], [-2.117, -4.92, 27.952], [-4.628, -3.398, 27.933], [-4.634, -9.492, 27.919], [-2.116, -7.964, 27.932], [-2.116, -1.87, 27.925], [-4.632, -0.34, 27.904]]}, "structure_relaxed_in_r2scan": {"lattice_angstrom": [[-5.035, 0.0, 0.0], [-2.518, -10.682, 0.0], [1.638, 3.785, 42.924]], "species": ["Ti", "Ti", "Ti", "Ti", "Ti", "Ti", "Ti", "C", "C", "C", "C", "C", "C", "C", "Ti", "Ti", "Ti", "Ti", "Ti", "Ti", "Ti", "C", "C", "C", "C", "C", "C", "C", "C", "C", "C", "C", "C", "C", "C", "C", "C", "C", "C", "C", "C", "C", "C", "C", "C", "C", "C", "C", "C", "C", "C", "C", "C", "C", "C", "C", "C", "C", "C", "C", "C", "C", "C", "C", "C", "C", "C", "C", "C", "C", "C", "C", "C", "C", "C", "C", "C", "C", "C", "C", "C", "C", "C", "C", "C", "C", "C", "C", "C", "C", "C", "C", "C", "C", "C", "C", "C", "C", "C", "C", "C", "C", "C", "C", "C", "C", "C", "C", "C", "C", "C", "C", "C", "C", "C", "C", "C", "C", "C", "C", "C", "C", "C", "C", "C", "C", "C", "C", "C", "C", "C", "C", "C", "C", "C", "C", "C", "C", "C", "C", "C", "C", "C", "C", "C", "C", "C", "C", "C", "C", "C", "C", "C", "C", "C", "C", "C", "C", "C", "C", "C", "C", "C", "C", "C", "C", "C", "C", "C", "C", "C", "C", "C", "C", "C", "C", "C", "C", "C", "C", "C", "C", "C", "C", "C", "C", "C", "C", "C", "Ti", "Ti", "Ti", "Ti", "Ti", "Ti", "Ti", "C", "C", "C", "C", "C", "C", "C", "Ti", "Ti", "Ti", "Ti", "Ti", "Ti", "Ti", "C", "C", "C", "C", "C", "C", "C", "Ti", "Ti", "Ti", "Ti", "Ti", "Ti", "Ti", "Si", "Si", "Si", "Si", "Si", "Si", "Si", "Ti", "Ti", "Ti", "Ti", "Ti", "Ti", "Ti", "C", "C", "C", "C", "C", "C", "C", "Ti", "Ti", "Ti", "Ti", "Ti", "Ti", "Ti", "C", "C", "C", "C", "C", "C", "C", "Ti", "Ti", "Ti", "Ti", "Ti", "Ti", "Ti", "Si", "Si", "Si", "Si", "Si", "Si", "Si", "Ti", "Ti", "Ti", "Ti", "Ti", "Ti", "Ti", "C", "C", "C", "C", "C", "C", "C"], "cartesian_positions_angstrom": [[-4.593, -4.125, -13.73], [-2.063, -2.598, -13.724], [-4.584, -1.072, -13.725], [-2.053, -5.65, -13.711], [-4.592, -7.169, -13.713], [-2.055, -8.697, -13.713], [-4.588, -10.22, -13.714], [-2.886, -4.13, -12.476], [-2.877, -7.14, -12.443], [-2.923, -1.104, -12.423], [-5.413, -2.592, -12.396], [-5.415, -5.659, -12.394], [-2.888, -10.194, -12.401], [-5.433, -8.723, -12.388], [-3.698, -5.599, -11.3], [-3.708, -8.604, -11.323], [-1.215, -1.017, -11.311], [-3.723, -2.672, -11.281], [-1.228, -4.129, -11.255], [-6.252, -10.304, -11.21], [-6.26, -7.221, -11.179], [-5.022, -4.484, -9.432], [-1.285, -5.334, -9.44], [-2.547, -4.481, -9.419], [-5.027, -0.917, -9.44], [-6.312, -8.854, -9.454], [-2.537, -0.902, -9.431], [-5.03, -8.024, -9.42], [-2.537, -8.024, -9.406], [-3.784, -1.751, -9.385], [-1.277, -1.756, -9.39], [-3.788, -8.869, -9.34], [-3.791, -5.318, -9.318], [-5.042, -3.544, -8.198], [-2.529, -3.543, -8.198], [-1.267, -2.681, -8.199], [-3.784, -2.671, -8.177], [-6.309, -6.24, -8.197], [-6.3, -9.788, -8.194], [-2.522, -10.666, -8.199], [-5.041, -10.66, -8.2], [-5.043, -7.103, -8.188], [-2.537, -7.106, -8.181], [-3.781, -9.803, -8.18], [-3.789, -6.236, -8.152], [-2.518, -4.45, -6.931], [-5.044, -4.45, -6.925], [-1.264, -5.341, -6.93], [-2.528, -0.882, -6.929], [-5.04, -0.894, -6.928], [-1.27, -1.773, -6.927], [-6.3, -8.892, -6.925], [-3.78, -1.779, -6.917], [-5.041, -8.007, -6.921], [-2.525, -8.012, -6.916], [-3.781, -5.336, -6.901], [-3.784, -8.902, -6.911], [-2.523, -3.555, -5.674], [-6.298, -9.792, -5.667], [-5.042, -3.552, -5.667], [-1.265, -2.668, -5.669], [-3.782, -2.665, -5.66], [-6.301, -6.227, -5.661], [-5.036, -0.003, -5.665], [-2.524, -7.118, -5.66], [-5.04, -7.114, -5.66], [-5.037, -10.679, -5.663], [-3.776, -9.795, -5.663], [-3.78, -6.223, -5.652], [-2.521, -4.443, -4.412], [-5.039, -4.446, -4.41], [-1.262, -5.332, -4.402], [-3.78, -8.905, -4.407], [-5.038, -0.895, -4.406], [-6.296, -8.9, -4.405], [-2.516, -0.891, -4.407], [-1.262, -1.782, -4.407], [-3.776, -1.778, -4.4], [-5.037, -8.012, -4.406], [-3.78, -5.333, -4.398], [-2.521, -8.013, -4.405], [0.0, 0.0, -3.147], [-1.259, -2.67, -3.147], [-2.518, -7.121, -3.147], [-3.777, -9.792, -3.147], [-2.518, 0.0, -3.147], [-3.777, -2.67, -3.147], [-5.036, -7.121, -3.147], [-6.294, -9.792, -3.147], [-5.036, -3.561, -3.147], [-6.294, -6.231, -3.147], [-2.518, -3.561, -3.147], [-3.777, -6.231, -3.147], [-6.294, -8.902, -1.888], [-5.036, -0.89, -1.888], [-1.259, -5.341, -1.888], [-2.518, -8.011, -1.888], [-3.777, -8.902, -1.888], [-2.518, -0.89, -1.888], [-3.777, -5.341, -1.888], [-5.036, -8.011, -1.888], [-3.777, -1.78, -1.888], [-5.036, -4.451, -1.888], [-1.259, -1.78, -1.888], [-2.518, -4.451, -1.888], [-5.036, -7.121, -0.629], [-6.294, -9.792, -0.629], [-5.036, -3.561, -0.629], [-6.294, -6.231, -0.629], [-2.518, -7.121, -0.629], [-3.777, -9.792, -0.629], [-2.518, -3.561, -0.629], [-3.777, -6.231, -0.629], [-2.518, 0.0, -0.629], [-3.777, -2.67, -0.629], [0.0, 0.0, -0.629], [-1.259, -2.67, -0.629], [-3.777, -5.341, 0.629], [-5.036, -8.011, 0.629], [-3.777, -1.78, 0.629], [-5.036, -4.451, 0.629], [-6.294, -5.341, 0.629], [-2.518, -8.011, 0.629], [-1.259, -1.78, 0.629], [-2.518, -4.451, 0.629], [-3.777, -8.902, 0.629], [-2.518, -0.89, 0.629], [-6.294, -8.902, 0.629], [-5.036, -0.89, 0.629], [-2.518, -3.561, 1.888], [-3.777, -6.231, 1.888], [-2.518, 0.0, 1.888], [-3.777, -2.67, 1.888], [-5.036, -3.561, 1.888], [-6.294, -6.231, 1.888], [0.0, 0.0, 1.888], [-1.259, -2.67, 1.888], [-2.518, -7.121, 1.888], [-3.777, -9.792, 1.888], [-5.036, -7.121, 1.888], [-6.294, -9.792, 1.888], [-1.259, -1.78, 3.147], [-2.518, -4.451, 3.147], [-3.777, -8.902, 3.147], [-2.518, -0.89, 3.147], [-3.777, -1.78, 3.147], [-5.036, -4.451, 3.147], [-6.294, -8.902, 3.147], [-5.036, -0.89, 3.147], [-1.259, -5.341, 3.147], [-2.518, -8.011, 3.147], [-3.777, -5.341, 3.147], [-5.036, -8.011, 3.147], [-6.293, -6.234, 4.398], [-6.292, -9.789, 4.393], [-2.513, -3.562, 4.416], [-2.517, -7.126, 4.411], [-5.036, -3.566, 4.416], [-3.775, -2.678, 4.4], [-5.031, -7.124, 4.411], [-3.774, -6.238, 4.41], [-1.255, -2.672, 4.41], [-3.779, -9.8, 4.411], [-2.516, -10.68, 4.41], [-5.038, -10.686, 4.416], [-1.262, -5.333, 5.67], [-6.286, -8.891, 5.643], [-5.036, -4.475, 5.684], [-5.031, -8.026, 5.676], [-2.506, -8.028, 5.675], [-2.52, -4.466, 5.691], [-3.775, -5.342, 5.679], [-3.768, -8.897, 5.68], [-3.78, -1.78, 5.658], [-1.257, -1.769, 5.686], [-5.032, -0.905, 5.679], [-2.52, -0.909, 5.691], [-6.288, -6.27, 6.828], [-6.286, -9.812, 6.807], [-1.246, -2.69, 6.88], [-3.778, -2.696, 6.867], [-2.508, -7.107, 6.896], [-5.04, -7.109, 6.908], [-5.023, -3.549, 6.914], [-3.765, -6.274, 6.942], [-2.532, -3.527, 6.93], [-7.528, -10.652, 6.904], [-3.755, -9.802, 6.927], [-5.055, -10.646, 6.921], [-3.807, -7.92, 8.669], [-3.813, -4.838, 8.704], [-1.285, -0.331, 8.744], [-3.821, -1.794, 8.772], [-1.295, -3.443, 8.799], [-6.355, -6.54, 8.814], [-6.364, -9.546, 8.792], [-4.63, -6.42, 9.881], [-2.139, -4.949, 9.893], [-4.647, -9.484, 9.888], [-2.131, -1.87, 9.89], [-4.622, -3.358, 9.917], [-2.151, -8.005, 9.934], [-4.659, -0.334, 9.966], [-5.474, -4.924, 11.208], [-2.97, -6.447, 11.207], [-5.469, -7.975, 11.207], [-2.959, -3.39, 11.219], [-2.973, -9.494, 11.204], [-5.481, -1.864, 11.216], [-2.95, -0.337, 11.224], [-6.311, -6.446, 12.498], [-3.792, -4.918, 12.498], [-1.273, -3.395, 12.505], [-6.311, -9.494, 12.508], [-3.797, -7.968, 12.502], [-3.791, -1.864, 12.509], [-1.279, -0.341, 12.516], [-4.621, -6.444, 13.648], [-2.104, -4.92, 13.649], [-4.62, -3.396, 13.653], [-4.618, -9.493, 13.651], [-2.102, -7.967, 13.648], [-2.102, -1.869, 13.655], [-4.617, -0.34, 13.655], [-5.429, -7.969, 15.706], [-2.908, -6.448, 15.709], [-5.426, -4.919, 15.707], [-2.91, -0.334, 15.708], [-2.904, -9.489, 15.709], [-2.909, -3.4, 15.708], [-5.42, -1.863, 15.708], [-4.612, -6.443, 17.786], [-2.094, -4.917, 17.785], [-4.612, -3.39, 17.784], [-4.613, -9.494, 17.786], [-2.093, -7.97, 17.787], [-2.096, -1.864, 17.782], [-4.612, -0.338, 17.784], [-6.301, -6.443, 18.918], [-3.784, -4.916, 18.916], [-1.266, -3.39, 18.915], [-6.301, -9.494, 18.919], [-3.784, -7.968, 18.916], [-3.783, -1.864, 18.916], [-1.266, -0.338, 18.916], [-5.466, -7.969, 20.216], [-2.948, -6.443, 20.215], [-5.466, -4.915, 20.213], [-2.948, -0.338, 20.214], [-2.948, -9.495, 20.216], [-2.949, -3.39, 20.212], [-5.466, -1.863, 20.212], [-4.631, -6.442, 21.512], [-2.114, -4.915, 21.51], [-4.631, -3.39, 21.511], [-4.631, -9.494, 21.512], [-2.113, -7.968, 21.512], [-2.114, -1.864, 21.509], [-4.631, -0.338, 21.512], [-6.321, -6.441, 22.642], [-3.803, -4.915, 22.641], [-1.286, -3.389, 22.64], [-6.319, -9.494, 22.646], [-3.802, -7.968, 22.644], [-3.802, -1.864, 22.642], [-1.285, -0.338, 22.643], [-5.508, -7.958, 24.716], [-2.989, -6.439, 24.718], [-5.512, -4.911, 24.716], [-2.988, -0.343, 24.717], [-2.998, -9.495, 24.716], [-2.986, -3.391, 24.718], [-0.479, -1.87, 24.716], [-6.316, -6.439, 26.772], [-3.799, -4.915, 26.772], [-1.284, -3.392, 26.773], [-6.319, -9.49, 26.765], [-3.8, -7.963, 26.768], [-3.802, -1.866, 26.769], [-1.285, -0.337, 26.765], [-4.629, -6.441, 27.922], [-2.111, -4.913, 27.921], [-4.624, -3.391, 27.917], [-4.63, -9.495, 27.91], [-2.113, -7.964, 27.915], [-2.11, -1.865, 27.912], [-4.625, -0.336, 27.903]]}}], "notes_on_the_results": {"notes": ["the chemical potentials given are in the middle of the range that the two crystals allow; the search could add or remove atoms at those, as if from a reservoir, and the interface energy includes what that gained; had the two crystals been their only source, with pure elements left over, the same cells would give about 3.5 J/m², or less if those elements reacted in turn"]}, "run_times": ["structure search with the learned potential PET-MAD (287 atoms): 1,623 s on 16 vCPUs (AMD EPYC).", "r²SCAN relaxation in our DFT code (287 atoms): 781 s on 16 vCPUs (AMD EPYC).", "r²SCAN single point in our DFT code (287 atoms): 669 s on 60 vCPUs (AMD EPYC)."]}